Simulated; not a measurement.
{"formula": "CeAmIn6", "space_group": "P4/mmm", "property": "relaxed structure and formation energy", "method": {"name": "r²SCAN", "program": "dft", "known_error": "On compounds of Pa to Cm in our tests, with or without rVV10, it missed over 50 measured formation enthalpies by 0.07 to 0.08 eV per atom and 147 volumes by 2.2% on average."}, "notes": ["DFT took every step of the relaxation. No distortion of lower symmetry was looked for, except any that an order of spins or orbitals brings, so the crystal may be unstable against one.", "The hull is built from a list of measured and predicted phases of these elements, in the same method. Most of those were relaxed by a learned potential and then loosely by DFT, which in a few left the potential's cell as it was.", "In our tests the cohesive energies of Th to Cm missed by up to 1 eV per atom.", "The density takes Am's mass number as 243.", "The states at the Fermi level are averaged over about 0.1 eV.", "A label such as In1 counts that element's sites, in the structure's order.", "Our list of phases has no other structure of this formula, so none was compared.", "Nearly all the compounds of Am from which the hull is built are copies of like elements' compounds, so a missing competing phase is likelier than usual.", "r²SCAN leaves the 4f electron of trivalent Ce at the Fermi level, which can make an insulator a metal. A partly filled 4f shell has several states in r²SCAN, and a calculation can end in one that is up to 0.1 eV per atom above the lowest.", "A partly filled 5f shell has several states in r²SCAN, and a calculation can end in one that is up to 0.1 eV per atom above the lowest, with another gap and another ranking of the magnetic orders. In our tests, r²SCAN's volumes for metals with moments on americium ran from 4 to 15% too large. In our tests against measurement, r²SCAN bound trivalent americium too weakly, by about 0.8 eV for each Am atom, and tetravalent by 0.4. So it can make americium divalent where it really isn't.", "The moments on americium are the spins alone, without the orbital moment. In trivalent americium, the usual kind, the orbital moment cancels the spin, so americium may really have no moment.", "Americium has no stable isotope, so this crystal is radioactive.", "r²SCAN can give a metal moments that are too large, or that the real one lacks, and can choose the wrong order.", "The moment on Ce is the spin alone, without the orbital moment, which opposes the spin and is usually larger."], "structure": {"cell": {"a": 4.686, "c": 9.364}, "sites": [["Ce", "1a", 0, 0, 0], ["Am", "1b", 0, 0, 0.5], ["In", "1c", 0.5, 0.5, 0], ["In", "1d", 0.5, 0.5, 0.5], ["In", "4i", 0, 0.5, 0.2526]], "relaxed_in": "r²SCAN", "before_relaxation": {"source": "a guess, made by putting other elements into another crystal's structure, with its cell estimated from like compounds, by learned potentials and a fit to DFT's volumes", "space_group": "P4/mmm", "cell": {"a": 4.706, "c": 9.33}, "sites": [["Ce", "1a", 0, 0, 0], ["Am", "1b", 0, 0, 0.5], ["In", "1c", 0.5, 0.5, 0], ["In", "1d", 0.5, 0.5, 0.5], ["In", "4i", 0, 0.5, 0.2497]]}}, "values": {"formation_energy_eV_per_atom": -0.511, "energy_above_hull_meV_per_atom": 0, "cohesive_energy_eV_per_atom": 3.09, "band_gap_eV": 0.0, "states_at_fermi_level_per_eV_per_atom": 0.51, "unenhanced_sommerfeld_coefficient_mJ_per_K2_per_mol_of_atoms": 1.21, "density_g_per_cm3": 8.66, "volume_Å3_per_atom": 25.71, "magnetic_order": "antiferromagnetic", "kind_of_order_is_decided_in_this_method": true, "net_moment_μB_per_formula_unit": 0.0, "dimensions_of_bonding": 3, "is_polar": false, "nearest_neighbours_Å": {"Am–In": 3.29, "In–In": 3.29, "Ce–In": 3.31}, "neighbours": {"Ce": "12 In (4 at 3.31 and 8 at 3.33 Å) [cuboctahedron]", "Am": "12 In (8 at 3.29 and 4 at 3.31 Å) [cuboctahedron]", "In1": "4 Ce at 3.31 Å and 8 In at 3.33 Å [cuboctahedron]", "In2": "8 In at 3.29 Å and 4 Am at 3.31 Å [cuboctahedron]", "In3": "2 Am at 3.29 Å, 8 In (2 at 3.29, 4 at 3.31 and 2 at 3.33 Å) and 2 Ce at 3.33 Å [cuboctahedron]"}, "lowest_mixture_of_other_formulas": [{"formula": "CeAm2In9", "space_group": "P4/mmm", "share_of_atoms": 0.75, "formation_energy_eV_per_atom": -0.493, "structure_is_by_analogy": true}, {"formula": "CeIn3", "space_group": "Pm-3m", "share_of_atoms": 0.25, "formation_energy_eV_per_atom": -0.537, "structure_is_from": "the Materials Project"}], "energy_above_that_mixture_meV_per_atom": -7}, "notes_on_the_results": {"notes": ["The formation energy is relative to fcc Ce, distorted double hcp Am (antiferromagnetic in r²SCAN, unlike the real metal) and tetragonal In.", "The relaxed crystal is itself among the listed phases, one built by analogy with a form of CeYIn₆.", "Spin–orbit coupling, which is left out, splits the 5f bands of americium, and DFT can miss strong correlation in them, so the real states at the Fermi level may be quite different.", "Its bands and formation energy have no values with spin–orbit coupling, since the further runs for that didn't find the crystal's magnetic state again. Those runs have no gap, with the coupling or without it."]}, "run_times": {"relaxation_and_ground_state": ["r²SCAN single point, 9 runs (spin-polarised): from 33 s (8 atoms, 200 k-points, light settings) to 4.7 min (16 atoms, 96 k-points, light settings) on 4 vCPUs, summing to 15 min.", "r²SCAN single point, 6 runs (16 atoms, spin-polarised): from 51 s (96 k-points, light settings) to 7.4 min (98 k-points, light settings) on 16 vCPUs, summing to 20 min.", "r²SCAN relaxation, 2 runs (spin-polarised, 4 steps): 34 s (8 atoms, 192 k-points) and 2.8 min (16 atoms, 243 k-points) on 16 vCPUs (Intel Xeon).", "r²SCAN single point, with its SCF unconverged (16 atoms, 100 k-points, spin-polarised, light settings): 4.5 min on 4 vCPUs (AMD EPYC).", "r²SCAN single point with band energies, 2 runs (16 atoms, 243 k-points, bands at 60 k-points, spin-polarised): 73 s to 5.0 min each on 16 vCPUs.", "r²SCAN single point with density of states (16 atoms, 75 k-points, 600-point k-mesh for the density of states, spin-polarised): 2.1 min on 16 vCPUs (AMD EPYC).", "r²SCAN+SOC single point with density of states, with its SCF unconverged (16 atoms, 75 k-points, 600-point k-mesh for the density of states): 26 min on 16 vCPUs (Intel Xeon).", "r²SCAN+SOC single point with density of states (16 atoms, 75 k-points, 600-point k-mesh for the density of states): 10 min on 32 vCPUs (AMD EPYC).", "Together these used 22 vCPU-hours."]}}